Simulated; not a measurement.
{"formula": "Na3Sr2RuO6", "space_group": "C2/m", "property": "electric field gradients and quadrupole couplings", "method": {"name": "r²SCAN", "program": "dft", "known_error": "In our tests on 74 crystals, none a known magnet or with a U, 83 quadrupole couplings lay typically 10% from the measured ones, but small ones can be far off, and in four salts with nearly degenerate d orbitals Fe's Mössbauer splittings were mostly 1.6 to 3 times too large."}, "notes": ["The gradients are for atoms at rest. Vzz is the tensor's principal value of largest size. A coupling is the size of eQVzz/h, for the isotope's tabulated quadrupole moment Q (Stone, IAEA, INDC(NDS)-0833, 2021). A site's number counts its element's sites in the structure's order.", "The gradients are those of the magnetic state, whose order, uneven filling of the orbitals or slight distortion can give a site a gradient or an asymmetry that the structure's symmetry forbids. Where it makes a site's atoms differ, the largest is given. An NQR line leaves out the hyperfine field of that order, which would split it.", "The remaining notes are on the crystal's structure and ground state.", "r²SCAN can choose the wrong magnetic order, or give one to a crystal that really has none."], "caution": "Some of these results are doubtful; see the notes after them.", "structure": {"cell": {"a": 5.914, "b": 10.413, "c": 5.783, "beta": 109.42}, "sites": [["Na", "2a", 0, 0, 0], ["Na", "4g", 0, 0.3568, 0], ["Sr", "4h", 0, 0.1687, 0.5], ["Ru", "2d", 0, 0.5, 0.5], ["O", "4i", 0.2867, 0, 0.7038], ["O", "8j", 0.2055, 0.3642, 0.7167]], "relaxed_in": "r²SCAN", "starting_structure": "a calculated one, made by putting other elements into a structure from the Materials Project or the Crystallography Open Database and relaxing it with the learned potential PET-OMat"}, "values": {"sites": {"Na1": {"Vzz_1e21_V_per_m2": 2.06, "asymmetry": 0.98, "isotope": "23Na", "quadrupole_coupling_size_MHz": 5.18, "highest_NQR_line_MHz": 2.98}, "Na2": {"Vzz_1e21_V_per_m2": -1.76, "asymmetry": 0.2, "Vzz_axis": "at 67° to its shortest bond (to O)", "isotope": "23Na", "quadrupole_coupling_size_MHz": 4.41, "highest_NQR_line_MHz": 2.22}, "Sr": {"Vzz_1e21_V_per_m2": 8.29, "asymmetry": 0.38, "isotope": "87Sr", "quadrupole_coupling_size_MHz": 61.2, "highest_NQR_line_MHz": 10.1}, "Ru": {"Vzz_1e21_V_per_m2": -1.44, "asymmetry": 0.65, "isotope": "101Ru", "quadrupole_coupling_size_MHz": 16.1, "highest_NQR_line_MHz": 4.5}, "O1": {"Vzz_1e21_V_per_m2": 7.8, "asymmetry": 0.12, "isotope": "17O", "quadrupole_coupling_size_MHz": 4.83, "highest_NQR_line_MHz": 1.44}, "O2": {"Vzz_1e21_V_per_m2": 8.13, "asymmetry": 0.06, "isotope": "17O", "quadrupole_coupling_size_MHz": 5.03, "highest_NQR_line_MHz": 1.51}}}, "ground_state": {"method": "r²SCAN", "program": "dft", "energy_above_hull_meV_per_atom": 37, "magnetic_order": "antiferromagnetic"}, "notes_on_the_results": {"notes": ["Where the asymmetry is near 1, Vzz's sign and axis say little.", "The remaining notes are on the crystal's structure and ground state.", "Without a U, the gap in r²SCAN of a compound with moments on an open d shell can be several times too narrow.", "The ground state leaves out spin–orbit coupling, which is strong on Ru, and can change or remove the moments, and with them the order and any gap."]}, "run_times": {"this_property": ["r²SCAN single point with electric field gradients (24 atoms, 147 k-points, spin-polarised): 43 s on 16 vCPUs (Intel Xeon)."]}}